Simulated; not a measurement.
{"formula": "Zr3Al3C5", "space_group": "P6_3/mmc", "property": "vacancy", "of": {"defect": "C vacancy", "site": ["C", "4f", "1/3", "2/3", 0.0502], "charge": 0}, "method": {"name": "r²SCAN supercell, relaxed in a fixed cell", "program": "dft", "known_error": "In 25 pure metals the vacancy's energy was 0.3 eV from the measured one on average and up to 1.1 eV off; no alloy or metallic compound was checked, and of magnetic compounds only two oxides, whose O vacancies were 0.3 and 0.9 eV too high."}, "notes": ["It is in a supercell of 154 atoms that repeats every 8.9 Å.", "In the compound the chemical potential of C is at most its element's, and wherever it is lower, the vacancy costs less by as much.", "An element's sites are numbered in the order in which the structure lists them."], "values": {"formation_energy_with_its_atom_put_in_its_element_eV": 2.08, "the_same_with_no_atom_moved_eV": 2.76, "element_as": "graphite (space group P6_3/mmc)", "change_of_net_moment_muB": 0.0}, "structure": {"cell": {"a": 3.348, "c": 27.636}, "sites": [["Zr", "2a", 0, 0, 0], ["Zr", "4f", "1/3", "2/3", 0.5955], ["Al", "2b", 0, 0, 0.25], ["Al", "4f", "1/3", "2/3", 0.1774], ["C", "2c", "1/3", "2/3", 0.25], ["C", "4e", 0, 0, 0.1525], ["C", "4f", "1/3", "2/3", 0.0502]], "relaxed_in": "r²SCAN", "starting_structure": "a calculated one from the Materials Project"}, "ground_state": {"method": "r²SCAN", "program": "dft", "energy_above_hull_meV_per_atom": 0, "magnetic_order": "none"}, "notes_on_the_results": {"notes": ["Of the sites that DFT relaxed, the cheapest is C3.", "Relaxing moves the nearest atoms: 6 Zr by 0.11 Å outwards on average.", "A learned potential (PET-OMat) gave DFT its first guesses, and found no other low minimum by pushing the atoms around this vacancy. Also relaxed: C2, 0.02 eV higher (its largest move is Al's 0.23 Å); C1, 1.07 eV higher (its largest move is Al's 0.11 Å)."]}, "run_times": {"this_property": ["Choice of a supercell: 1 s on 16 vCPUs (Intel Xeon).", "The learned potential PET-OMat, relaxations of a supercell with a vacancy (153 atoms, 3 defect positions): 1.9 min on 16 vCPUs (Intel Xeon).", "r²SCAN relaxation in a fixed cell, 4 runs (9 k-points): from 6.1 min (153 atoms, 8 steps) to 9.4 min (153 atoms, 12 steps) on 16 vCPUs, summing to 28 min.", "r²SCAN single point, 14 runs: from 5 s (22 atoms, 63 k-points) to 14 min (154 atoms, 147 k-points) on 16 vCPUs, summing to 68 min.", "Together these used 26 vCPU-hours.", "Its runs, timed or not, include those on the perfect crystal, but not any shared ones behind its element's energy."]}}